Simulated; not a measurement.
{"material": "amorphous SiO₂/largely crystalline HfO₂ with an oxide layer of Tl", "family": "dipole layers between amorphous silica and largely crystalline hafnia", "design": {"dopant": "Tl", "codopant": null, "share": 50}, "added_cations_1e14_per_cm2": {"Tl": 7.26}, "method": "Learned potentials made this structure. NEP89 quenched the two films, and PET-MAD relaxed them, and then, with every mass set to 25 u, melted the middle of the stack at 5000 K, held it at 3200 K for 4.5 ps, cooled it to 1400 K in 9 ps and then to 100 K, and relaxed it. r²SCAN at 500 eV (PAW, Γ point, dipole correction) then relaxed it for up to 12 steps, towards 0.12 eV/Å. Atoms tagged 0 stayed where the potentials put them, and those tagged 2 moved as one body. The undoped stacks' and crystalline oxides' values were calculated beforehand in the DFT code, with the same PAW files. A threshold shift is the vacuum step of a blank, which is the same stack with a layer of HfO₂, less this stack's.", "check_against_measurements": "This method missed its check: for six elements, differences between mean shifts were 0.32 V off, where 0.25 was allowed and predicting no change gives 0.44. That supports a large change's direction, and not its size. The other quantities are unchecked. No measured shift was compared for Tl.", "limits": "There is no silicon channel, gate metal or fixed charge, and the layer was put at the interface by hand. The potentials have no explicit long-range electrostatics. PET-MAD's energies favour large dipoles more than r²SCAN's do, so it probably exaggerates differences between layers. The slab's free faces can set its gap. The melt's height is fixed by an assumed volume for each oxide, which the added thickness mostly repeats.", "note": "This is one small glass. Its step scatters from glass to glass by 0.6 to 1.2 V, depending on the layer, so only the mean of many is a prediction. A state's shares are as the DFT code divides it among the atoms, and another division would give other shares.", "zero_of_the_shifts": "The blank only adds HfO₂ to HfO₂, which should shift nothing, yet its vacuum step lies 0.26 ± 0.05 V from that of the stack with no layer, for an unknown cause. So the zero of these shifts is unsure by about that much, and those from the blank were mostly more negative than the measured ones.", "threshold_shift_of_all_cells_V": {"mean": -1.111, "standard_error": 0.082, "cells": 122, "mean_from_the_stack_with_no_layer": -0.859}, "r2SCAN": {"vacuum_step_hafnia_less_silica_eV": -1.181, "slab_gap_eV": 3.243, "highest_filled_state_shares": {"O": 0.63, "Si": 0.02, "Hf": 0.02, "Tl": 0.33}, "lowest_empty_state_shares": {"O": 0.37, "Si": 0.01, "Hf": 0.09, "Tl": 0.52}, "threshold_shift_V": -0.763, "largest_force_left_eV_per_angstrom": 0.194, "dopants": {"Tl": {"effective_coordination_number": 3.47, "oxygen_bond_angstrom": 2.598, "share_of_its_oxygens_on_Si": 0.75, "share_of_its_oxygens_on_Hf": 0.33}}, "Si_O_Si_bridges": 43, "oxygens_on_one_Si": 10, "O_O_bonds": 0}, "structure_from_the_learned_potentials": {"cell_angstrom": [10.5, 10.5, 29.0], "elements": "O O O O O Si Si O Si Si Si Si O O O O O O Si O O O Si O Si Si O Si Si O O O O O O Si O O O O Si O O O O Si Si Si O O O Si Si Si O O O O O O O Si O O O Si O O Si Si O O Hf Hf O Hf Hf O Hf O O O O O Hf O O O O Hf O O Hf Hf Hf Hf Hf O Hf O O Hf Hf O O O O O O O O Hf O O Hf O Hf O O O O O Hf O O Hf O O O O O Hf O O O O Hf O Hf O O O Hf O Tl Tl Tl Tl Tl O Tl O Tl O O Tl", "tags": "111000101010110100111100010011000101110011101011010100111101110001110000212121122211121111122121111122212111222222222221211111122122211121121222111111111111", "positions_angstrom": [[7.466, 0.848, 9.462], [1.455, 8.113, 9.963], [5.221, 0.312, 10.742], [3.056, 2.138, 5.169], [9.836, 2.84, 7.462], [6.588, 8.017, 8.418], [8.311, 5.287, 11.577], [6.633, 6.939, 7.214], [2.861, 8.296, 9.308], [5.746, 5.693, 6.726], [7.56, 3.222, 17.958], [9.728, 3.36, 5.907], [8.635, 9.302, 10.551], [4.784, 3.095, 12.078], [7.892, 8.933, 8.264], [1.07, 3.779, 9.946], [4.562, 0.267, 6.336], [6.863, 2.815, 7.402], [6.332, 3.319, 12.489], [0.087, 2.55, 12.071], [8.75, 3.947, 16.954], [6.739, 7.369, 9.879], [1.737, 2.535, 6.002], [1.404, 1.349, 7.079], [3.181, 6.99, 6.582], [0.238, 5.157, 9.927], [0.522, 5.616, 8.411], [4.098, 9.515, 7.203], [7.57, 8.149, 11.087], [2.504, 2.018, 11.28], [2.936, 9.624, 8.354], [5.341, 8.984, 8.092], [10.031, 4.957, 6.032], [8.29, 6.906, 11.862], [1.696, 6.51, 6.18], [1.025, 2.397, 10.752], [2.193, 6.952, 13.238], [0.745, 4.727, 13.68], [3.284, 7.019, 8.216], [5.412, 4.876, 8.088], [3.23, 2.949, 12.422], [0.467, 1.381, 9.628], [6.481, 3.388, 14.056], [1.871, 3.975, 6.771], [2.756, 4.506, 12.203], [6.883, 3.196, 5.807], [1.63, 5.617, 12.633], [10.205, 3.539, 13.31], [3.531, 8.483, 6.08], [9.987, 2.699, 14.657], [0.426, 2.668, 5.047], [4.834, 9.445, 11.563], [5.512, 3.273, 8.202], [0.095, 1.511, 8.034], [9.119, 5.002, 10.19], [6.79, 4.69, 11.624], [0.73, 5.916, 11.28], [8.934, 4.433, 12.808], [6.562, 4.777, 5.677], [4.064, 9.709, 12.912], [7.058, 2.042, 11.744], [8.481, 10.164, 9.074], [9.449, 0.382, 7.936], [4.343, 6.039, 6.002], [8.344, 2.953, 5.199], [6.321, 1.43, 10.425], [5.606, 2.694, 9.674], [6.346, 8.796, 11.935], [0.892, 5.282, 6.872], [4.426, 1.811, 5.96], [4.299, 2.592, 7.383], [5.72, 2.302, 5.112], [7.351, 1.74, 23.523], [0.624, 2.424, 19.907], [2.098, 0.596, 23.943], [9.174, 5.503, 18.709], [3.85, 1.747, 23.523], [7.467, 9.369, 18.284], [0.262, 8.202, 19.743], [2.095, 5.85, 23.951], [0.348, 3.0, 21.944], [9.098, 8.29, 23.892], [5.719, 6.99, 19.664], [0.511, 6.575, 18.523], [3.902, 2.864, 19.846], [5.603, 0.596, 23.946], [1.496, 4.418, 16.559], [3.681, 4.029, 18.141], [2.062, 8.924, 20.248], [9.158, 0.272, 18.57], [9.081, 9.352, 20.28], [0.346, 5.525, 22.136], [3.846, 7.0, 23.52], [3.939, 8.227, 19.764], [9.099, 9.658, 22.414], [5.216, 5.413, 18.437], [7.442, 7.993, 19.874], [0.101, 1.54, 17.71], [0.03, 3.116, 16.544], [9.073, 6.72, 20.271], [9.096, 5.848, 23.953], [0.347, 1.743, 23.524], [5.599, 9.661, 22.418], [5.164, 1.681, 19.008], [5.598, 5.852, 23.95], [2.32, 1.562, 19.796], [5.823, 9.807, 16.354], [0.16, 3.989, 18.686], [7.35, 0.275, 22.125], [5.597, 3.038, 23.898], [9.099, 3.035, 23.906], [2.097, 9.664, 22.414], [2.095, 8.291, 23.886], [0.347, 8.251, 21.934], [7.349, 6.997, 23.523], [0.347, 0.278, 22.128], [9.098, 4.407, 22.431], [7.357, 2.998, 21.944], [5.594, 8.292, 23.892], [4.011, 9.411, 18.24], [3.849, 8.252, 21.934], [8.021, 3.99, 19.34], [1.954, 5.096, 18.416], [7.652, 1.597, 17.84], [2.096, 4.192, 20.281], [5.648, 10.476, 18.294], [3.353, 6.552, 18.733], [7.353, 8.247, 21.936], [3.847, 5.524, 22.137], [5.704, 9.466, 20.23], [3.851, 0.278, 22.13], [5.598, 4.412, 22.428], [2.1, 3.037, 23.898], [10.419, 9.273, 18.112], [9.489, 1.383, 20.105], [8.126, 8.399, 15.2], [0.346, 6.999, 23.52], [5.477, 6.662, 16.733], [6.882, 8.113, 16.608], [9.097, 0.591, 23.944], [7.902, 6.844, 17.975], [7.35, 5.524, 22.137], [2.095, 4.41, 22.427], [3.85, 3.0, 21.941], [7.444, 5.282, 15.066], [1.09, 8.909, 12.061], [3.404, 7.696, 15.502], [2.604, 0.206, 14.527], [10.431, 8.13, 15.607], [5.282, 4.37, 20.232], [4.085, 4.118, 15.305], [2.946, 2.423, 13.897], [4.494, 5.727, 10.601], [6.245, 3.958, 17.411], [4.039, 8.453, 10.496], [6.979, 0.172, 14.254]]}, "structure_after_r2SCAN": {"cell_angstrom": [10.5, 10.5, 29.0], "elements": "O O O O O Si Si O Si Si Si Si O O O O O O Si O O O Si O Si Si O Si Si O O O O O O Si O O O O Si O O O O Si Si Si O O O Si Si Si O O O O O O O Si O O O Si O O Si Si O O Hf Hf O Hf Hf O Hf O O O O O Hf O O O O Hf O O Hf Hf Hf Hf Hf O Hf O O Hf Hf O O O O O O O O Hf O O Hf O Hf O O O O O Hf O O Hf O O O O O Hf O O O O Hf O Hf O O O Hf O Tl Tl Tl Tl Tl O Tl O Tl O O Tl", "tags": "111000101010110100111100010011000101110011101011010100111101110001110000212121122211121111122121111122212111222222222221211111122122211121121222111111111111", "positions_angstrom": [[7.457, 0.862, 9.441], [1.436, 8.126, 9.95], [5.204, 0.332, 10.698], [3.056, 2.138, 5.169], [9.836, 2.84, 7.462], [6.588, 8.017, 8.418], [8.274, 5.35, 11.596], [6.633, 6.939, 7.214], [2.843, 8.297, 9.301], [5.746, 5.693, 6.726], [6.719, 3.701, 17.949], [9.728, 3.36, 5.907], [8.615, 9.326, 10.551], [4.775, 3.034, 12.092], [7.892, 8.933, 8.264], [1.002, 3.785, 10.0], [4.562, 0.267, 6.336], [6.863, 2.815, 7.402], [6.324, 3.326, 12.483], [-0.003, 2.577, 12.143], [7.916, 4.387, 16.923], [6.725, 7.384, 9.885], [1.737, 2.535, 6.002], [1.404, 1.349, 7.079], [3.181, 6.99, 6.582], [0.22, 5.19, 9.938], [0.522, 5.616, 8.411], [4.098, 9.515, 7.203], [7.536, 8.192, 11.091], [2.426, 2.017, 11.353], [2.936, 9.624, 8.354], [5.341, 8.984, 8.092], [10.031, 4.957, 6.032], [8.235, 6.964, 11.895], [1.696, 6.51, 6.18], [0.95, 2.408, 10.817], [2.228, 6.915, 13.255], [0.772, 4.696, 13.687], [3.284, 7.019, 8.216], [5.412, 4.876, 8.088], [3.223, 2.913, 12.477], [0.429, 1.407, 9.649], [6.523, 3.424, 14.035], [1.871, 3.975, 6.771], [2.776, 4.482, 12.231], [6.883, 3.196, 5.807], [1.642, 5.593, 12.628], [10.11, 3.605, 13.366], [3.531, 8.483, 6.08], [9.736, 2.882, 14.755], [0.426, 2.668, 5.047], [4.81, 9.481, 11.537], [5.512, 3.273, 8.202], [0.095, 1.511, 8.034], [9.098, 5.09, 10.21], [6.769, 4.702, 11.608], [0.759, 5.938, 11.284], [8.922, 4.581, 12.85], [6.562, 4.777, 5.677], [4.053, 9.793, 12.883], [7.062, 2.055, 11.732], [8.472, 10.174, 9.068], [9.449, 0.382, 7.936], [4.343, 6.039, 6.002], [8.344, 2.953, 5.199], [6.32, 1.446, 10.416], [5.603, 2.713, 9.676], [6.307, 8.836, 11.92], [0.892, 5.282, 6.872], [4.426, 1.811, 5.96], [4.299, 2.592, 7.383], [5.72, 2.302, 5.112], [6.481, 2.152, 23.63], [-0.264, 2.861, 20.004], [1.228, 1.008, 24.049], [8.32, 5.992, 18.773], [2.98, 2.158, 23.629], [6.562, 9.816, 18.382], [-0.61, 8.658, 19.838], [1.225, 6.262, 24.057], [-0.522, 3.412, 22.05], [8.228, 8.702, 23.998], [4.85, 7.403, 19.802], [-0.331, 7.044, 18.608], [3.026, 3.284, 19.941], [4.733, 1.008, 24.052], [0.656, 4.801, 16.683], [2.821, 4.463, 18.248], [1.192, 9.345, 20.35], [8.235, 0.747, 18.727], [8.193, 9.79, 20.389], [-0.524, 5.937, 22.242], [2.976, 7.412, 23.627], [3.069, 8.641, 19.875], [8.229, 10.069, 22.52], [4.374, 5.83, 18.55], [6.553, 8.435, 19.975], [-0.766, 1.985, 17.894], [-0.797, 3.501, 16.651], [8.218, 7.166, 20.348], [8.226, 6.26, 24.06], [-0.522, 2.155, 23.63], [4.73, 10.073, 22.524], [4.206, 2.101, 18.973], [4.728, 6.264, 24.056], [1.433, 1.996, 19.934], [4.976, 10.256, 16.397], [-0.722, 4.455, 18.8], [6.481, 0.687, 22.232], [4.728, 3.45, 24.004], [8.229, 3.446, 24.012], [1.227, 10.076, 22.52], [1.225, 8.703, 23.993], [-0.523, 8.663, 22.04], [6.479, 7.409, 23.629], [-0.523, 0.69, 22.234], [8.228, 4.819, 22.537], [6.488, 3.41, 22.051], [4.724, 8.704, 23.999], [3.124, 9.777, 18.311], [2.979, 8.664, 22.04], [7.141, 4.481, 19.333], [1.093, 5.532, 18.539], [6.825, 2.077, 17.906], [1.234, 4.612, 20.381], [4.722, 10.877, 18.344], [2.508, 6.951, 18.888], [6.483, 8.659, 22.042], [2.977, 5.936, 22.244], [4.816, 9.896, 20.318], [2.982, 0.69, 22.236], [4.728, 4.824, 22.534], [1.23, 3.449, 24.004], [9.513, 9.753, 18.23], [8.588, 1.838, 20.258], [7.381, 8.685, 15.419], [-0.524, 7.411, 23.626], [4.59, 7.09, 16.82], [6.006, 8.532, 16.708], [8.227, 1.003, 24.05], [6.978, 7.289, 18.107], [6.48, 5.936, 22.243], [1.225, 4.822, 22.533], [2.98, 3.412, 22.047], [6.486, 5.576, 14.962], [1.056, 8.908, 12.071], [2.357, 7.58, 15.673], [2.647, 0.138, 14.638], [9.684, 9.122, 15.759], [4.433, 4.758, 20.328], [3.166, 4.307, 15.475], [2.954, 2.391, 13.961], [4.474, 5.724, 10.595], [5.381, 4.406, 17.418], [4.015, 8.468, 10.495], [6.363, 0.458, 14.273]]}, "run_times": ["melt and quench of 2 cells with the learned potential PET-MAD, 64 runs (156 atoms): 1,839 to 5,260 s each on 4 vCPUs (AMD EPYC, Intel Xeon).", "r²SCAN relaxation, 122 runs (156 atoms): 89 to 1,435 s each on 16 vCPUs (AMD EPYC, Intel Xeon).", "HSE06 single point, 4 runs (156 atoms): 441 to 870 s each on 16 vCPUs (AMD EPYC, Intel Xeon)."]}